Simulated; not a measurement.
{"formula": "Li5NI2", "space_group": "Immm", "property": "relaxed structure and formation energy", "method": {"name": "r²SCAN", "program": "dft", "known_error": "On compounds other than oxides and halides in our tests, it missed measured formation enthalpies by 0.06 eV per atom and volumes by 1.6% on average. Its competing phases and elements may have used any of our builds. Put on one zero, their energies agreed within 0.13 meV per atom in nine of ten, but about one magnetic run in fifty ended in another state."}, "notes": ["A learned potential took the relaxation's first steps, and DFT finished it. No distortion of lower symmetry was looked for, except any that an order of spins or orbitals brings, so the crystal may be unstable against one.", "The values with spin–orbit coupling rest on a further run, with no atom moved. All the others leave it out.", "The hull is built from a list of measured and predicted phases of these elements, in the same method. Most of those were relaxed by a learned potential and then loosely by DFT, which in a few left the potential's cell as it was.", "A label such as Li1 counts that element's sites, in the structure's order.", "The formation energy is relative to bcc Li, N₂ molecules and solid I₂.", "The gap in r²SCAN is typically 20 to 30% too narrow, by our tests."], "caution": "Some of these results are doubtful; see the notes after them.", "values": {"formation_energy_eV_per_atom": -0.941, "energy_above_hull_meV_per_atom": 0, "cohesive_energy_eV_per_atom": 2.84, "band_gap_eV": 2.92, "gap_is_direct": false, "least_direct_gap_eV": 2.96, "density_g_per_cm3": 3.08, "volume_Å3_per_atom": 20.36, "magnetic_order": "none", "formation_energy_with_spin_orbit_eV_per_atom": -0.933, "band_gap_with_spin_orbit_eV": 2.92, "least_direct_gap_with_spin_orbit_eV": 2.96, "dimensions_of_bonding": 3, "is_polar": false, "nearest_neighbours_Å": {"Li–N": 1.91, "Li–I": 2.89}, "neighbours": {"Li1": "2 N at 2.04 Å (180° apart)", "Li2": "1 N at 1.91 Å, 4 Li (1 at 2.63, 1 at 2.77 and 2 at 2.79 Å) and 3 I (2 at 2.89 and 1 at 3.00 Å)", "N": "6 Li (4 at 1.91 and 2 at 2.04 Å)", "I": "6 Li (4 at 2.89 and 2 at 3.00 Å)"}, "lowest_mixture_of_other_formulas": [{"formula": "Li7N2I", "space_group": "Cm", "share_of_atoms": 0.625, "formation_energy_eV_per_atom": -0.652, "structure_is_from": "the Materials Project"}, {"formula": "LiI", "space_group": "P6_3mc", "share_of_atoms": 0.375, "formation_energy_eV_per_atom": -1.39, "structure_is_from": "the Materials Project"}], "energy_above_that_mixture_meV_per_atom": -12}, "structure": {"cell": {"a": 4.075, "b": 6.454, "c": 12.388}, "sites": [["Li", "2a", 0, 0, 0], ["Li", "8l", 0, 0.2963, 0.3881], ["N", "2b", 0, 0.5, 0.5], ["I", "4j", 0.5, 0, 0.3297]], "relaxed_in": "r²SCAN", "before_relaxation": {"source": "a calculated one, made by putting other elements into a structure from the Materials Project or the Crystallography Open Database and relaxing it with the learned potential PET-OMat", "space_group": "Immm", "cell": {"a": 4.077, "b": 6.417, "c": 12.506}, "sites": [["Li", "2a", 0, 0, 0], ["Li", "8l", 0, 0.2946, 0.3888], ["N", "2b", 0, 0.5, 0.5], ["I", "4j", 0.5, 0, 0.3283]]}}, "notes_on_the_results": {"notes": ["Through its 2 N, Li1 shares corners with 10 Li (Li–N–Li 90 to 180°). Through its 1 N and 3 I, Li2 shares edges with 4 Li, and corners with 12 Li (Li–N/I–Li 90 to 180°).", "The competing phase LiI in space group P6_3mc has its ions in tetrahedra, and isn't the usual form, which is rock salt.", "Learned potentials relaxed some other structures of this formula and put them higher, and DFT didn't calculate them. The nearest is in space group R-3m, and is estimated to lie about 75 meV per atom higher.", "The relaxed crystal is itself among the listed phases, one built by analogy with a form of Li₅NBr₂.", "No moments survive from a start with parallel spins.", "The band gap is indirect, from a point near k = (0.47, 0.02, 0) to the zone-boundary point k = (0.5, 0, 0.5). At their nearest, the two edges' k-points lie 0.26 Å⁻¹ apart. The least direct gap lies at the zone-boundary point k = (0.5, 0, 0.5). Here k is in the reciprocal axes of the conventional cell."]}, "run_times": {"relaxation_and_ground_state": ["r²SCAN single point, 3 runs (8 atoms): from 5 s (72 k-points, spin-polarised) to 9 s (243 k-points) on 4 vCPUs (Intel Xeon), summing to 19 s.", "r²SCAN relaxation (8 atoms, 72 k-points, 5 steps): 6 s on 4 vCPUs (Intel Xeon).", "r²SCAN single point with band energies, 3 runs (8 atoms, 72 k-points): from 4 s (bands at 15 k-points) to 8 s (bands at 80 k-points) on 4 vCPUs (Intel Xeon), summing to 18 s.", "r²SCAN+SOC single point with band energies (8 atoms, 45 k-points, bands at 9 k-points): 6 s on 4 vCPUs (AMD EPYC).", "Together these used 3.3 vCPU-minutes."]}}